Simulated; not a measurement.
{"fragment": "Ir(cod)Cp", "formula": "IrC13H17", "covered_by": "CO*, 9 in the cell, or 5.6 a nm²", "abbreviations": {"cod": "1,5-cyclooctadiene, C8H12", "Cp": "cyclopentadienyl, C5H5"}, "face": "Ir(111)", "about": "Part of a network of reactions for the thermal atomic layer deposition of Ir on itself. The slab was cut from the crystal at rev-vdW-DF2's lattice (a = 3.859 Å), and is 11.1 Å thick, with its lowest 67% of atoms held. In rev-vdW-DF2's tests of this slab with Cl, CO and an adatom, a finer k-mesh than the energies' moved an energy of adsorption by up to 0.02 eV (1.0%), a wider cell (where the site was the same) by 0.05 eV (2.3%), and more held layers by 0.06 eV (2.9%), where the percentages are of those energies' mean size.", "method": "Plane-wave PAW DFT in our DFT code. rev-vdW-DF2 made the structures and vibrations, from starts that learned potentials proposed, and r²SCAN+rVV10, optB88-vdW and RPBE are single points on those structures. optB88-vdW is close kin to rev-vdW-DF2, so their agreement shows little. RPBE has no dispersion, so it binds large fragments too weakly, to the slab and to each other. A star marks what is adsorbed. Energies are electronic, with no zero-point energy unless they say so. PET-MAD ran with D3 dispersion. The slab is Ir150, with its lowest 100 atoms held, in a cell of 1.61 nm² by 32.5 Å, with a dipole correction. Its k-mesh is 2×2 shifted for structures and 3×3 shifted for energies, which are extrapolated from a Gaussian smearing of 0.2 eV. Each energy had a search for lower electronic states. rev-vdW-DF2's also tested for a magnet, and the other methods have spin only where it found one. In a bond or a structure the slab's atoms are marked (s) and the layer's (l), and z is from the slab's highest atom under the layer alone. Atoms count as bonded within 1.22 times the sum of their covalent radii plus 0.1 Å, and hollows of different stacking aren't told apart. Wavenumbers are with the slab held still, so by the reduced mass the stretch of a bond to one of its atoms is too low, by up to about half where that atom is much the lighter. The layer is held still too, so the stretch of a heavy atom's bond to one of its light atoms can be several times too low. The layer's copies are spectators, and whatever the equation names is added to them. Every structure has that same count, which stay whole on the slab but are arranged anew, and its energy is taken against the layer alone, as its own search arranged it, which needn't be the lowest way. What is added can squeeze the spectators into the rest of a small cell, which can cost more than on a wide face at this coverage. Only a metal atom that is added, bare or in a complex, may bond to spectators, and not if one of its ligands is their like. Any other bond to one counts as another species, and so as another step. Whether such a layer would form, or last at a process's temperature, isn't tested here.", "the_layer_alone_in_rev-vdW-DF2": {"copies_by_their_bonds": {"C to 1 Ir": 9}}, "known_errors": ["Against 9 binding energies of H, O and small molecules on Ru, Rh and Ir, derived from measurements, the mean absolute error was 0.33 eV (29% of the mean size) in rev-vdW-DF2, 0.49 (43%) in r²SCAN+rVV10, 0.33 (29%) in optB88-vdW and 0.29 (25%) in RPBE. In rev-vdW-DF2, all of them were too strong. RPBE's error is mostly that of NH₃ and two alkanes, which it binds too weakly or not at all. In rev-vdW-DF2, 7 differences between them of over 0.2 eV (0.61 on average) were 25% off, and 100% had the right sign. So rev-vdW-DF2 missed our pass mark (0.2 eV and 25%, with differences under 50% off and 85% right in sign). Trends between faces are barely tested. No measured case had a halogen, a precursor or a large ligand, or was on Mo or a compound.", "In all 26 whole reactions that were checked against tabulated enthalpies (of metal halides, carbonyls and RuO₄), all four methods put the way from the gaseous precursor to the film too far uphill, by a mean 1.6 to 1.9 eV a molecule (47% to 57% of the mean size). Their spread doesn't show this error, and how it's shared among the steps is unknown.", "That check is of clean faces. Among spectators only two values were checked, water's binding among O on Ru and CO's barrier to burning among O on Rh (with 0.44 of a layer, against the measured 0.5), and the mean absolute error was 0.18 eV (20% of the mean size) in rev-vdW-DF2, 0.33 (37%) in r²SCAN+rVV10, 0.18 (21%) in optB88-vdW and 0.27 (30%) in RPBE. These are too few for a pass.", "A lower arrangement may exist. A fragment that is no step's reactant has seldom had such a start.", "Of 161 random states and tops on covered faces, a search twice as long from another seed found one lower by over 0.1 eV for 29 (18%), by 1.12 eV at most, and only a higher one for 25. It found one for 1 of the 2 that had none.", "In 14 random cases with no spin in the narrower cells, VASP's r²SCAN+rVV10 gave the saddles' heights over their two ends within 0.008 eV of this program's on average (1.0% of their mean size), and 0.04 eV at worst."], "search": "The learned potential PET-MAD relaxed 56 starts, and then 32 changes to the lowest. The starts brought the free molecule down onto the layer or into a hole in it, or took its poses from the clean face, so a lower form may lie behind a barrier. Another learned potential relaxed the lowest again. DFT relaxed 5 of the proposed structures.", "reaction": "Ir(cod)Cp(g) → Ir(cod)(Cp)*", "its_energy_eV": {"covered": {"rev-vdW-DF2": -1.13, "r²SCAN+rVV10": -1.48, "optB88-vdW": -1.32, "RPBE": 0.95, "range": "2.43 eV, 199% of their mean size (0.35 eV without RPBE)", "signs": "differ, but only by RPBE's"}, "clean": {"rev-vdW-DF2": -1.22, "r²SCAN+rVV10": -1.56, "optB88-vdW": -1.28, "RPBE": 0.5}}, "rise_from_the_clean_face_eV": {"rev-vdW-DF2": 0.09, "r²SCAN+rVV10": 0.08, "optB88-vdW": -0.03, "RPBE": 0.45, "range": "0.48 eV, 295% of their mean size (0.12 eV without RPBE)", "signs": "too near zero to tell"}, "in_rev-vdW-DF2": {"bonded": "C to 1 Ir", "bonded_on_the_clean_face": "C to 1 Ir", "bonds_to_the_slab_Å": {"C26–Ir(s)": [2.15]}, "own_bonds_Å": {"Ir1–C2": 2.13, "Ir1–C4": 2.15, "C2–C4": 1.43, "C4–C6": 1.52, "C6–C9": 1.54, "Ir1–C12": 2.14, "C9–C12": 1.51, "Ir1–C14": 2.13, "C12–C14": 1.43, "C14–C16": 1.52, "C2–C19": 1.51, "C16–C19": 1.54, "Ir1–C22": 2.33, "Ir1–C24": 2.22, "C22–C24": 1.42, "Ir1–C26": 2.28, "C24–C26": 1.48, "C26–H27": 1.17, "Ir1–C28": 2.2, "C26–C28": 1.48, "Ir1–C30": 2.32, "C22–C30": 1.43, "C28–C30": 1.42}, "bader_charge_e": 0.48, "bader_charges_e": {"Ir1": 0.55, "C2": -0.09, "C4": -0.08, "C6": 0.06, "C9": 0.06, "C12": -0.08, "C14": -0.1, "C16": 0.05, "C19": 0.05, "C22": -0.05, "C24": -0.11, "C26": -0.17, "C28": -0.12, "C30": -0.05}, "work_function_eV": {"the_layer_alone": 6.1, "with_it": 4.75}, "wavenumbers_cm-1": "29 33 42 54 57 75 126 144 166 180 197 250 256 284 315 320 386 392 398 482 490 516 547 578 598 680 684 694 777 797 800 812 818 822 828 833 866 888 889 897 911 954 962 968 978 994 997 1001 1032 1044 1060 1075 1080 1144 1157 1159 1167 1196 1218 1226 1251 1281 1286 1314 1316 1330 1348 1349 1381 1403 1405 1420 1432 1434 1443 1469 2315 2911 2914 2939 2958 2961 2965 2994 3003 3005 3013 3031 3035 3121 3124 3144 3156", "to_the_nearest_spectators_Å": ["H15–O(l) 2.65", "H29–C(l) 2.67", "H3–O(l) 2.76"], "structure_Å": "Ir1 0.00 0.00 4.10; C2 -1.71 1.26 4.22; H3 -2.48 0.91 3.52; C4 -1.59 0.53 5.45; H5 -2.25 -0.33 5.57; C6 -1.13 1.18 6.75; H7 -1.68 0.73 7.59; H8 -1.39 2.24 6.75; C9 0.38 0.99 6.97; H10 0.80 1.79 7.61; H11 0.56 0.05 7.51; C12 1.14 0.91 5.66; H13 2.12 0.42 5.74; C14 0.98 1.83 4.58; H15 1.86 1.95 3.93; C16 0.05 3.04 4.63; H17 0.51 3.86 4.06; H18 -0.03 3.40 5.67; C19 -1.33 2.72 4.05; H20 -1.32 2.92 2.96; H21 -2.12 3.37 4.47; C22 1.10 -2.04 3.95; H23 1.78 -2.45 4.71; C24 1.47 -1.16 2.91; H25 2.48 -0.79 2.72; C26 0.30 -0.91 2.03; H27 0.12 0.24 1.97; C28 -0.81 -1.55 2.77; H29 -1.85 -1.51 2.46; C30 -0.30 -2.29 3.87; H31 -0.89 -2.91 4.54; Ir(s) 0.37 -0.94 -0.12; O(l) 3.01 4.14 2.97; C(l) -3.44 -3.55 1.80; O(l) -4.82 -0.44 2.95"}, "run_times": ["a search for a fragment's layers with the learned potential PET-MAD (212 atoms): 5,103 s on 16 vCPUs (AMD EPYC).", "anneals by molecular dynamics, and relaxations with a learned potential, and not DFT (168 atoms): 141 s on one shared H100.", "relaxations with a learned potential, and not DFT, 2 runs (168 to 199 atoms): 1 to 2 s each on one shared H100.", "rev-vdW-DF2 relaxation of a slab in our DFT code, 9 runs (168 to 199 atoms): 200 to 3,693 s each on 16 vCPUs (AMD EPYC, Intel Xeon).", "a run of our DFT code that needed more memory, 3 runs (168 to 199 atoms): 278 to 475 s each on 16 vCPUs (AMD EPYC, Intel Xeon).", "rev-vdW-DF2 single point on a slab in our DFT code, with a search for lower electronic states, 3 runs (168 to 199 atoms): 722 to 1,127 s each on 32 vCPUs (AMD EPYC, Intel Xeon).", "a search for a fragment's poses with the learned potential PET-MAD (181 atoms): 1,373 s on 16 vCPUs (AMD EPYC).", "a search for a fragment's poses among spectators with the learned potential PET-MAD (199 atoms): 679 s on 16 vCPUs (AMD EPYC).", "r²SCAN+rVV10 single point on a slab in our DFT code, with a search for lower electronic states, 2 runs (168 to 199 atoms): 895 to 1,338 s each on 16 vCPUs (AMD EPYC, Intel Xeon).", "optB88-vdW single point on a slab in our DFT code, with a search for lower electronic states, 2 runs (168 to 199 atoms): 273 to 353 s each on 16 vCPUs (AMD EPYC, Intel Xeon).", "RPBE single point on a slab in our DFT code, with a search for lower electronic states, 2 runs (168 to 199 atoms): 244 to 322 s each on 16 vCPUs (AMD EPYC).", "rev-vdW-DF2 single point on a slab in our DFT code, with a search for lower electronic states (168 atoms): 229 s on 16 vCPUs (Intel Xeon).", "rev-vdW-DF2 force constants of an adsorbate by finite differences in our DFT code, 6 runs (199 atoms): 1,799 to 2,423 s each on 16 vCPUs (AMD EPYC)."]}